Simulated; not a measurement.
{"formula": "K3(SeO4)F", "space_group": "I4/mcm", "property": "point defect", "of": {"defect": "S on O's site"}, "method": {"name": "HSE06 supercell at one k-point, with the atoms held where r²SCAN left them after a search in PBEsol, and corrected for its size", "program": "VASP 6.6.1, with our DFT code for the band gap and the permittivities, and pydefect 0.10.1 for the correction"}, "notes": ["Charges from +2 to −2 were calculated, in a supercell of 72 atoms whose images lie 10.3 Å apart. There, at one mean-value k-point, away from Γ, VASP relaxed 18 defect structures with PBEsol, and then, with r²SCAN, the best at each charge that the defect held. A relaxation stops, often at its first step in the second functional, once it is predicted to gain under 4 meV more in the first or 8 meV in the second, and that gain is counted. One that runs out of steps may have up to 50 meV left. The size correction (after Kumagai and Oba) uses a static permittivity of 6.5 to 8.8 by axis.", "An electron that might trap itself beside it wasn't sought. Only the nearest neighbours are listed, so longer bonds may be left out.", "The remaining notes are on the crystal's structure and ground state.", "The gap in r²SCAN is typically 20 to 30% too narrow, by our tests."], "caution": "Some of these results are doubtful; see the notes after them.", "structure": {"cell": {"a": 7.282, "c": 11.429}, "sites": [["K", "4a", 0, 0, 0.25], ["K", "8h", 0.1875, 0.6875, 0], ["Se", "4b", 0, 0.5, 0.25], ["O", "16l", 0.1286, 0.6286, 0.3356], ["F", "4c", 0, 0, 0]], "relaxed_in": "r²SCAN", "starting_structure": "a calculated one from the Materials Project"}, "values": {"host_band_gap_eV": 6.21, "stable_charges": null, "transition_levels": [{"charges": "+2/0", "above_valence_band_eV": 1.22, "below_conduction_band_eV": 4.99}, {"charges": "0/-2", "above_valence_band_eV": null, "below_conduction_band_eV": null}]}, "ground_state": {"method": "r²SCAN", "program": "our DFT code", "energy_above_hull_meV_per_atom": 0, "magnetic_order": "none"}, "notes_on_the_results": {"notes": ["VASP then ran HSE06 on five of the defect's structures and on the perfect cell, with the atoms held. Those are the states that were stable in r²SCAN or might become so, and the hybrid hasn't tested any other charge. The valence-band top is the perfect cell's highest level, moved by r²SCAN's step from its k-point to the true top, and the gap of 6.2 eV is HSE06's by our DFT code.", "The study in r²SCAN has these doubts. At a charge of −2, but for the move of the conduction-band bottom to HSE06's, electrons are bound hardly more deeply than in the perfect crystal, if at all, and may lie on the host. So that charge isn't counted. Whether a charge more negative than 0 is stable isn't known, since that turns on an energy that this method can't give. The hybrid ran only on its structures, so a level beside a charge of −2 isn't settled here either.", "As the Fermi level rises through the gap, the defect's charge seems to go from +2 to 0, then −2. (+2/0) lies 1.22 eV above the valence-band top and 4.99 eV below the conduction-band bottom. It takes more than one electron at once (negative U), and there the charge +1 lies 0.13 eV higher. (0/−2) isn't settled, and came out 5.71 eV above the valence-band top and 0.50 eV below the conduction-band bottom. It takes more than one electron at once, but there the charge −1 lies 0.07 eV higher, so near that a negative U isn't shown.", "Counting from the valence-band top, the study from r²SCAN's energies, in the same gap, has (+2/+1) at 1.12 eV; (+1/0) at 1.21 eV; (0/−2) at 5.58 eV. Not all of that study's levels are settled.", "At a charge of 0, it has 1 Se at 2.08 Å and 3 K at 2.93 to 3.04 Å, where O had 1 Se at 1.65 Å and 3 K at 2.67 to 3.02 Å, and lies 0.5 Å off the site. At a charge of +2, it has 1 F at 1.74 Å and 1 O at 2.11 Å, where O had 1 Se at 1.65 Å (of which 1 Se is now 2.26 Å away), and lies 0.7 Å off the site, and one F atom has moved 2.9 Å towards the defect's site. At a charge of −2, it has 2 Se at 2.40 to 2.67 Å, 1 O at 2.73 Å and 4 K at 2.82 to 3.21 Å, where O had 1 Se at 1.65 Å and 3 K at 2.67 to 3.02 Å, and lies 1.3 Å off the site, and one O atom has moved 0.8 Å away from the defect's site.", "In the study in r²SCAN, the last hole at a charge of +2 is bound hardly more deeply, if at all, than one that traps itself in the perfect crystal, which gains 1.02 eV with its self-interaction avoided. So it may belong or pass to the host, and that charge may not be stable. HSE06 often makes so wide a gap too narrow, by a few tenths of an eV or, in the widest, by over 2 eV, so levels may lie further from one edge or both than is given, and one just inside the true gap may be missed."], "on_the_method": {"known_error": "This sort of defect wasn't checked systematically, but donors' levels deeper than 0.1 eV were 0.3 eV from measured ones on average, and anion vacancies' 0.5 eV."}}, "run_times": {"this_property": ["Our DFT code, r²SCAN single point (18 atoms, 32 k-points): 11 s on 4 vCPUs (Intel Xeon).", "Our DFT code, HSE06 single point (18 atoms, 16 k-points): 21 s on 16 vCPUs (Intel Xeon).", "Our DFT code, r²SCAN single point with band energies (18 atoms, 75 k-points, bands at 4 k-points): 14 s on 4 vCPUs (Intel Xeon).", "Our DFT code, r²SCAN DFPT Γ-point phonons, permittivity and Born charges with their ground state (18 atoms, 32 k-points, further k-points of its own for the field's response): 17 s on 16 vCPUs (AMD EPYC).", "pydefect, finite-size charge corrections, 21 runs: 2 to 4 s each on 4 vCPUs, summing to 58 s.", "Its runs, timed or not, include those on the perfect crystal, and the semilocal search for the defect's structures."]}}